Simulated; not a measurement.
{"formula": "Rb3Na2PuF9", "space_group": "P-3m1", "property": "magnetic ground state among collinear orders", "method": {"name": "r²SCAN", "program": "dft", "known_error": "On compounds of Ce, Yb and the actinides in our tests, it told rightly whether a magnet has a net moment or is an antiferromagnet in 29 of 41, and gave moments to 30 of 43 that have no magnetic order."}, "notes": ["The moments are spins alone, and a site's is that within a sphere whose radius is about 0.4 of its atom's shortest bond.", "The values with spin–orbit coupling rest on a further run, with no atom moved and the spins started along c. All the others leave it out. A small change in an actinide's spin doesn't show that the coupling matters little.", "A partly filled 5f shell has several states in r²SCAN, and a calculation can end in one that is up to 0.1 eV per atom above the lowest, with another gap and another ranking of the magnetic orders.", "The moments on plutonium are the spins alone, without the orbital moment, which opposes the spin and is usually as large or larger. The real moments on plutonium, and their order, may be quite different, or they may vanish.", "r²SCAN puts the filled 5f levels of plutonium too high and the empty ones too low, so the real gap may be much wider than r²SCAN's, as it was by 1.5 to 2 eV in our tests of three dioxides."], "caution": "Some of these results are doubtful; see the notes after them.", "structure": {"cell": {"a": 6.185, "c": 8.093}, "sites": [["Rb", "1a", 0, 0, 0], ["Rb", "2d", "1/3", "2/3", 0.2488], ["Na", "2d", "1/3", "2/3", 0.8417], ["Pu", "1b", 0, 0, 0.5], ["F", "3e", 0.5, 0, 0], ["F", "6i", 0.1589, 0.8411, 0.6635]], "relaxed_in": "r²SCAN", "starting_structure": "a calculated one from the Alexandria database"}, "values": {"magnetic_order": "ferromagnetic", "kind_of_order_is_decided_in_this_method": false, "net_moment_μB_per_formula_unit": 4.0, "magnetisation_T": 0.17, "site_moments_μB": {"Pu": 3.5}, "with_spin_orbit": {"sizes_of_spin_moments_μB": {"Pu": 3.34}, "net_spin_moment_μB_per_formula_unit": 3.84}, "without_it_on_the_same_k_points": {"sizes_of_spin_moments_μB": {"Pu": 3.5}, "net_spin_moment_μB_per_formula_unit": 4.0}, "list_of_orders": [{"order": "spins opposed in 2/3 of the Pu–Pu pairs at 6.18 Å and none at 8.09 Å", "energy_meV_per_magnetic_atom": -0.2}, {"order": "spins opposed in 2/3 of the Pu–Pu pairs at 6.18 Å and all at 8.09 Å", "energy_meV_per_magnetic_atom": -0.1}, {"order": "spins opposed in none of the Pu–Pu pairs at 6.18 Å and all at 8.09 Å", "energy_meV_per_magnetic_atom": 0.0}, {"order": "parallel spins", "energy_meV_per_magnetic_atom": 0}]}, "ground_state": {"method": "r²SCAN", "program": "dft", "energy_above_hull_meV_per_atom": 51}, "notes_on_the_results": {"notes": ["By their coarse meshes of k-points, the list's energies can be several meV off.", "The lowest orders that were compared lie within 1 meV per magnetic atom of each other, so in this method the crystal would order only below about 10 K, if at all, unless other pairs of spins couple more strongly.", "The magnetic order is undecided, since the lowest states are too close to rank with confidence. One of them has opposed spins and no net moment, and the values are for another.", "This is the lowest state found from four collinear starts. The list's distances and energies, per Pu, are from rougher runs with fewer k-points, on the structure relaxed from parallel spins. With the full k-points, and relaxed only where that promised a gain, the best other state lies within 0.1 meV per Pu of it."]}}